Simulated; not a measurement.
{"formula": "CuAg2ZnGa", "space_group": "Imm2", "property": "plasma frequency and Fermi velocity", "method": {"name": "r²SCAN", "program": "The DFT code and BoltzTraP2 26.3.1", "known_error": "In our tests on 28 metals, its plasma frequencies missed the measured ones by 13% in the median and were mostly too high, most of all in the magnets Fe and FeSn, at 1.7 and 2.6 times the measured."}, "notes": ["BoltzTraP2 interpolated the bands from 1104 irreducible k-points. The sums over the Fermi surface are at 300 K, without spin–orbit coupling. The plasma frequency is Drude's, unscreened. All electrons are taken to have one mean free path λ, which isn't calculated. Correlations that make electrons heavier are left out."], "structure": {"cell": {"a": 2.842, "b": 4.241, "c": 12.855}, "sites": [["Cu", "2a", 0, 0, 0], ["Ag", "2b", 0, 0.5, 0.3133], ["Ag", "2b", 0, 0.5, 0.6845], ["Zn", "2b", 0, 0.5, 0.1037], ["Ga", "2b", 0, 0.5, 0.9005]], "relaxed_in": "r²SCAN", "starting_structure": "a calculated one from the Alexandria database"}, "values": {"plasma_frequency_eV": 7.25, "rms_fermi_velocity_1e5_m_per_s": 10.9, "resistivity_times_mean_free_path_1e-16_ohm_m2": 10.8, "lowest_plasma_frequency_eV": 6.85, "highest_plasma_frequency_eV": 7.96, "resistivity_times_mean_free_path_along_best_axis_1e-16_ohm_m2": 9.72, "resistivity_times_mean_free_path_along_worst_axis_1e-16_ohm_m2": 12.0}, "ground_state": {"method": "r²SCAN", "program": "dft", "energy_above_hull_meV_per_atom": 73, "magnetic_order": "none"}, "notes_on_the_results": {"notes": ["The plasma frequency is 7.96 eV along b, 6.88 along c and 6.85 along a, with a root mean square of 7.25. On their own k-mesh, these sums have 0.26 states per eV and atom at the Fermi level.", "The resistivity times λ is 9.72 × 10⁻¹⁶ Ω m² along b, 11.0 along a and 12.0 along c, with a harmonic mean of 10.8."]}, "run_times": {"this_property": ["r²SCAN single point with band energies, 4 runs (5 atoms, 560 k-points): from 21 s (bands at 166 k-points) to 41 s (bands at 320 k-points) on 4 vCPUs (AMD EPYC), summing to 2.3 min.", "r²SCAN single point with band energies (5 atoms, 560 k-points, bands at 1,104 k-points): 13 s on 16 vCPUs (AMD EPYC).", "BoltzTraP2, band interpolation and Boltzmann transport, 3 runs (5 atoms, 3 bands): from 10 s (166 irreducible k-points) to 15 s (1,104 irreducible k-points) on 4 vCPUs (AMD EPYC), summing to 35 s.", "Together these used 15 vCPU-minutes."]}}